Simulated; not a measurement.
{"formula": "SrBiMnFeO6", "space_group": "R3", "property": "magnetic ground state among collinear orders", "method": {"name": "r²SCAN+U (U = 1.7 eV on Mn and 2.5 eV on Fe)", "program": "dft", "known_error": "On oxides and halides with a U in our tests, it told rightly whether a magnet has a net moment or is an antiferromagnet in 158 of 184, missed measured ordered moments by 0.3 μB on average, and gave an order to 10 of 11 that really have none. Its competing phases and elements may have used one too. Put on one zero, their energies agreed within 0.13 meV per atom in nine of ten, but about one magnetic run in fifty ended in another state."}, "notes": ["The moments are spins alone, and a site's is that within a sphere whose radius is about 0.4 of its atom's shortest bond.", "A label such as O1 counts that element's sites, in the structure's order.", "The values with spin–orbit coupling rest on a further run, with no atom moved and the spins started along c. All the others leave it out.", "In our tests on oxides, the gap in r²SCAN with a U missed measured ones by 0.5 eV on average, and was about as often too wide as too narrow."], "caution": "Some of these results are doubtful; see the notes after them.", "structure": {"cell": {"a": 5.507, "c": 13.349}, "sites": [["Sr", "3a", 0, 0, 0], ["Bi", "3a", 0, 0, 0.4788], ["Mn", "3a", 0, 0, 0.2518], ["Fe", "3a", 0, 0, 0.7533], ["O", "9b", 0.0214, 0.554, 1.0109], ["O", "9b", 0.1139, 0.3425, 0.8399]], "relaxed_in": "r²SCAN+U (U = 1.7 eV on Mn and 2.5 eV on Fe)", "starting_structure": "a calculated one from the Materials Project"}, "values": {"magnetic_order": "ferromagnetic", "kind_of_order_is_decided_in_this_method": true, "net_moment_μB_per_formula_unit": 8.0, "magnetisation_T": 0.8, "site_moments_μB": {"Mn": 2.77, "Fe": 3.93, "O1": 0.08, "O2": 0.08}, "with_spin_orbit": {"sizes_of_spin_moments_μB": {"Mn": 2.77, "Fe": 3.92}, "net_spin_moment_μB_per_formula_unit": 7.99}, "without_it_on_the_same_k_points": {"sizes_of_spin_moments_μB": {"Mn": 2.77, "Fe": 3.93}, "net_spin_moment_μB_per_formula_unit": 8.0}, "list_of_orders": [{"order": "parallel spins", "energy_meV_per_magnetic_atom": 0}, {"order": "spins opposed in 1/6 of the Fe–Mn pairs at 3.87 Å and 1/6 at 3.89 Å", "energy_meV_per_magnetic_atom": 7.6}, {"order": "spins opposed in all of the Fe–Mn pairs at 3.87 Å and none at 3.89 Å", "energy_meV_per_magnetic_atom": 24}, {"order": "spins opposed in 2/3 of the Fe–Mn pairs at 3.87 Å and 1/3 at 3.89 Å", "energy_meV_per_magnetic_atom": 26}, {"order": "Fe opposed to Mn (spins opposed in all of the Fe–Mn pairs at 3.87 Å and all at 3.89 Å)", "energy_meV_per_magnetic_atom": 88}]}, "ground_state": {"method": "r²SCAN+U", "program": "dft", "energy_above_hull_meV_per_atom": 8}, "notes_on_the_results": {"notes": ["By their coarse meshes of k-points, the list's energies can be several meV off.", "The pairs that O bridges at over 140° are Fe–O–Mn at 3.87 Å (161°) and 3.89 Å (164°).", "This is the lowest state found from ten collinear starts. The list's distances and energies, per Mn or Fe atom, are from rougher runs with fewer k-points, on the structure relaxed from parallel spins. With the two compared states relaxed and with the full k-points, the best other state lies 6.7 meV per Mn or Fe atom higher. The best other state turns over less often than the simplest orders do, as with two layers up and two down. Against parallel spins, one of the simplest lies at +19.4 meV per Mn or Fe atom with the full k-points, and any that had only a rougher run may lie lower. The list leaves out further states, from +27 up."]}}